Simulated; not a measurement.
{"formula": "LiCa3Bi2H", "space_group": "Pnma", "property": "orbital make-up of the electronic states", "method": {"name": "r²SCAN+rVV10, with Löwdin's projections of the states", "program": "our DFT code", "known_error": "In our tests on 61 crystals, our DFT code and VASP agreed within 0.05 eV on a centre and 1 point on a share nine times in ten, but another choice of orbitals often changes a share by 10 to 60% of itself, and typically moves a centre by 0.1 eV, or by 0.3 for an early metal's d and 0.7 for a metal's p."}, "notes": ["Our DFT code projects the states on free atoms' orbitals, made orthogonal by Löwdin's method, and our own script averages over energy, so counts and shares are approximate.", "A shell's centre is the mean energy of the middle 80% of its filled states, over all its element's atoms, and its marks are the means around their 10% and 90% points. Its count includes its share of the bonds, so a formally empty shell has one too.", "Energies are from the valence-band top, and states are counted down to −12 eV, or −17 for Bi 6s and Bi 6p. A shell may have gaps between its marks, so its centre is a mean and needn't be a level. Weight in a distant band can pull a mark far out, and the centre too.", "The shares of the highest filled and the lowest empty state are means over any states that are degenerate with them. Those within 0.3 eV can differ, since a flatter band nearby can outweigh that state.", "The rest of the states lies in shells that aren't named, such as most elements' outer s, or in no orbital, as between the atoms. Most metals' empty p shells aren't projected on, so their neighbours' counts and shares take in part of that weight.", "The empty d shell of Ca is projected on for the shares, and not for the counts.", "The d shell of Ca is wide enough to take in part of the neighbours' states, so its weight in the filled states can be too high.", "These states are calculated without spin–orbit coupling, which would split Bi 6p.", "The remaining notes are on the crystal's structure and ground state.", "Without spin–orbit coupling, the gap in r²SCAN+rVV10 of a compound of Pb, Bi or Po can be far wider than the real one, as it is in PbTe and Bi₂Te₃.", "With spin–orbit coupling a gap in r²SCAN+rVV10 is usually too narrow, so it needn't be nearer the real one than the gap without."], "structure": {"cell": {"a": 12.224, "b": 4.594, "c": 12.385}, "sites": [["Li", "4c", 0.1318, 0.25, 0.1374], ["Ca", "4c", 0.0593, 0.25, 0.375], ["Ca", "4c", 0.2216, 0.25, 0.7136], ["Ca", "4c", 0.3595, 0.25, 0.4363], ["Bi", "4c", 0.3171, 0.25, 0.012], ["Bi", "4c", 0.4868, 0.25, 0.6769], ["H", "4c", 0.2309, 0.25, 0.2803]], "relaxed_in": "r²SCAN+rVV10", "starting_structure": "a guess, made by putting other elements into another crystal's structure, and relaxing or resizing it with learned potentials"}, "values": {"filled_shells": {"Bi 6s": {"electrons_per_atom": 1.8, "centre_eV": -10.04, "lower_mark_eV": -10.3, "upper_mark_eV": -9.3}, "Bi 6p": {"electrons_per_atom": 5.0, "centre_eV": -1.42, "lower_mark_eV": -2.6, "upper_mark_eV": -0.5}, "H 1s": {"electrons_per_atom": 1.6, "centre_eV": -3.78, "lower_mark_eV": -4.5, "upper_mark_eV": -1.5}}, "shares_within_0.3_eV_of_the_valence_band_top_percent": {"Bi 6p": 75, "Ca 3d": 22, "H 1s": 1, "the rest": 3}, "shares_within_0.3_eV_of_the_conduction_band_bottom_percent": {"Ca 3d": 80, "Bi 6p": 3, "the rest": 17}, "shares_of_the_highest_filled_state_percent": {"Bi 6p": 76, "Ca 3d": 22, "the rest": 2}, "shares_of_the_lowest_empty_state_percent": {"Ca 3d": 80, "Bi 6p": 2, "the rest": 17}}, "ground_state": {"method": "r²SCAN+rVV10", "program": "our DFT code", "energy_above_hull_meV_per_atom": 0, "magnetic_order": "none"}, "run_times": {"this_property": ["Our DFT code, r²SCAN+rVV10 single point with density of states, 2 runs (28 atoms, 54 k-points, 300-point k-mesh for the density of states): 85 s to 1.9 min each on 16 vCPUs (Intel Xeon).", "Of these, the runs added for the analysis of the shells (methods run: r²SCAN+rVV10) used 23 vCPU-minutes.", "Of these, the runs added for the analysis of the band edges (methods run: r²SCAN+rVV10) used 31 vCPU-minutes.", "A calculation may also rest on runs that weren't added for it."]}}